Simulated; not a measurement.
{"formula": "BaCa(CO3)2", "space_group": "P321", "property": "band gap under pressure", "method": {"name": "r²SCAN, from cells of slightly less and more volume with the shape and atoms relaxed, at 0 K", "program": "dft", "known_error": "In our tests of r²SCAN on nine mostly stiff crystals without moments, the gap's dE/d ln V was on average 1.0 eV from the measured one and its dE/dP 7 meV per GPa, though a soft crystal's error per GPa can be many times that."}, "notes": ["The remaining notes are on the crystal's structure and ground state.", "The gap in r²SCAN is typically 20 to 30% too narrow, by our tests."], "caution": "Some of these results are doubtful; see the notes after them.", "values": {"gap_slope_with_pressure_meV_per_GPa": 0.5, "gap_slope_with_log_volume_eV": -0.03, "least_direct_gap_slope_with_log_volume_eV": -0.09, "hydrostatic_bulk_modulus_GPa": 63.5}, "measured": ["Measured: bulk modulus 60 GPa (alstonite, earlier experiment)."], "structure": {"cell": {"a": 8.69, "c": 6.125}, "sites": [["Ba", "3e", 0.3122, 0, 0], ["Ca", "3f", 0.6387, 0, 0.5], ["C", "2c", 0, 0, 0.2656], ["C", "2d", "1/3", "2/3", 0.1833], ["C", "2d", "1/3", "2/3", 0.6439], ["O", "6g", 0.0051, 0.8547, 0.2593], ["O", "6g", 0.1791, 0.6539, 0.1807], ["O", "6g", 0.1902, 0.5139, 0.6401]], "relaxed_in": "r²SCAN", "starting_structure": "a measured one from the Crystallography Open Database"}, "ground_state": {"method": "r²SCAN", "program": "dft", "energy_above_hull_meV_per_atom": 0, "band_gap_eV": 4.79, "magnetic_order": "none"}, "notes_on_the_results": {"notes": ["With 2% less and more volume (steps of 0.02 in ln V), and the shape and atoms relaxed, the pressure changes by +1.32 and −1.21 GPa, which is a bulk modulus of 63.5 GPa. Each 1% of volume changes a by 0.22% and c by 0.56%.", "The r²SCAN gap changes by −1 meV when squeezed and by −2 meV when stretched, so dE/d ln V is −0.03 eV and dE/dP is 0.5 meV per GPa. The two sides differ, so that slope is rough.", "The least direct gap changes by 0 meV when squeezed and by −3 meV when stretched, so its dE/d ln V is −0.09 eV and its dE/dP is 1.5 meV per GPa. The two sides differ, so that slope is rough.", "A slope of under 1 eV in the volume is within the method's error, so even its sign is unsure."]}, "run_times": {"this_property": ["r²SCAN relaxation in a fixed cell, 5 runs (30 atoms, 150 k-points): from 19 s (1 step) to 63 s (5 steps) on 16 vCPUs (AMD EPYC), summing to 2.9 min.", "r²SCAN single point with band energies, 3 runs (30 atoms, 36 k-points, bands at 20 k-points): 14 to 16 s each on 16 vCPUs (AMD EPYC), summing to 45 s.", "Together these used 58 vCPU-minutes."]}}